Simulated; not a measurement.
{"material": "amorphous Ge₂₇Se₂₆Te₂₆S₂₁", "family": "selector and phase-change alloys", "design": {"base": "Se", "second": "Ge", "second_percent": 27, "third": "Te", "third_percent": 26, "fourth": "S", "fourth_percent": 21}, "nominal_atomic_percent": {"Ge": 27.0, "S": 21.0, "Se": 26.0, "Te": 26.0}, "method": "A learned potential (a NEP) cooled 6 melts of about 100 atoms (starting temperature 1200 K) at 0.7 K/ps, under 0.3 GPa, and another, PET-MAD, annealed them. r²SCAN+rVV10 then relaxed each glass's atoms and volume at 0 K. The melts were cooled under a load, which was chosen to bring six trial glasses near their measured densities. So fast a quench leaves more disorder than a real glass has, and the composition may really crystallise or unmix. VASP then calculated the cells in r²SCAN+rVV10 at one k-point, without spin. A cell counts as relaxed if no force is over 0.15 eV/Å. A learned potential proposes how the ions follow a strain or a field, and directions in which it slides are pinned. That can leave one cell's modulus a fifth too high. The moduli are Voigt's averages, an upper bound. Neighbours are counted within 0.4 Å of the sum of their covalent radii but not across four-membered rings, and their means are over the atoms. The mean bond length averages each kind of bond's median. The formation energy is from the elements' crystals and molecules, whose runs had their own cutoff and k-meshes, with no correction. The electrons' responses are plain r²SCAN's. The spectrum is of independent electrons on a finer mesh, with the empty bands raised by HSE06's shift. Tauc's line is fitted where α is 100,000 to 400,000 per cm. The index is at 1550 nm, from that spectrum alone. The index leaves out the defects' absorption, below the Tauc gap or under 0.25 eV in r²SCAN. A nearly gapless cell's index can be a fifth from the others'.", "check_against_measurements": {"summary": "Against measurements on chalcogenide films and glasses, this method's mean error, and its root-mean-square error in a change, were: density 3% low and 4% (32 cases, and 1 with no value); Young's modulus 14% low and 20% (32 cases); index 7% high and 11% (18 cases); dielectric constant κ 4% high and 24% (8 cases, and 2 with no value); Tauc gap 22% low and 29% (27 cases). Over amorphous materials of all sorts, they were 1% high and 2% for 50 bond lengths, and 1% high and 13% for 53 coordination numbers. Between like materials the Tauc gap did no better than predicting no change. There were too few cases to judge dielectric constant κ. No formation energy or thermal conductivity was compared.", "properties": {"density": {"bar": "met", "least_change_taken_as_resolved": "10%"}, "Young's modulus": {"bar": "missed, with an error in a change of 20%, against a bar of 13% and 44% for predicting no change", "least_change_taken_as_resolved": "22%"}, "refractive index": {"bar": "missed, with an error in a change of 11%, against a bar of 3.5% and 22% for predicting no change", "least_change_taken_as_resolved": "13%"}, "mean bond length": {"bar": "missed, with an error in a change of 2.7% among films, against a bar of 2% and 22% for predicting no change", "least_change_taken_as_resolved": "4%"}, "mean coordination number": {"bar": "missed, with an error in a change of 13% (15% among films), against a bar of 10% and 69% for predicting no change", "least_change_taken_as_resolved": "17%"}}, "failed": {"Tauc gap, between like materials": "an error in a change of 29%, against a bar of 9% and 24% for predicting no change"}}, "remarks": ["Tauc's line is fitted to the cells' mean r²SCAN spectrum of independent electrons, raised by that much, where α is 100,000 to 400,000 cm⁻¹."], "density_g_per_cm3": {"mean": 4.268, "standard_error": 0.02, "cells": 6}, "youngs_modulus_gpa": {"mean": 18.584, "standard_error": 0.371, "cells": 6}, "refractive_index": {"mean": 2.743, "standard_error": 0.036, "cells": 4}, "static_dielectric_constant": {"mean": 10.773, "standard_error": 0.747, "cells": 4}, "tauc_gap_ev": {"mean": 1.176, "standard_error": 0.053, "cells": 4}, "mean_coordination": {"mean": 2.573, "standard_error": 0.013, "cells": 6}, "mean_bond_length_angstrom": {"mean": 2.424, "standard_error": 0.004, "cells": 6}, "formation_energy_ev_per_atom": {"mean": -0.143, "standard_error": 0.004, "cells": 6}, "reuss_lower_bound_on_youngs_modulus_gpa": 16.966, "neighbours": {"Ge": {"Ge": {"number": 0.025, "median_distance_angstrom": 2.534}, "S": {"number": 1.506, "median_distance_angstrom": 2.244}, "Se": {"number": 1.784, "median_distance_angstrom": 2.379}, "Te": {"number": 0.654, "median_distance_angstrom": 2.609}}, "S": {"Ge": {"number": 1.937, "median_distance_angstrom": 2.244}, "Te": {"number": 0.048, "median_distance_angstrom": 2.427}}, "Se": {"Ge": {"number": 1.853, "median_distance_angstrom": 2.379}, "Te": {"number": 0.141, "median_distance_angstrom": 2.564}}, "Te": {"Ge": {"number": 0.679, "median_distance_angstrom": 2.609}, "S": {"number": 0.038, "median_distance_angstrom": 2.427}, "Se": {"number": 0.141, "median_distance_angstrom": 2.564}, "Te": {"number": 1.295, "median_distance_angstrom": 2.767}}}, "spectrum": {"note": "Near and below the gap it includes the defect states that so fast a quench leaves.", "photon_energy_ev": [0.2, 0.7, 1.2, 1.7, 2.2, 2.7, 3.2, 3.7, 4.2], "epsilon_2": [0.0, 0.0, 0.092, 1.705, 3.852, 5.463, 6.533, 6.687, 6.151]}, "notes_on_the_results": {"remarks": ["HSE06's highest filled and lowest empty levels at Γ, which may be a defect's, lie 1.06, 1.43, 1.29, 1.40 eV apart in the cells. It puts the six levels on each side of the gap 0.49 eV further apart, on average, than r²SCAN does.", "The cells' own indices are 2.828, 2.738, 2.753, 2.650, and those cells' mean density is 4.241 g/cm³."]}, "run_times": ["melt and quench on a learned NEP in LAMMPS, and an anneal on PET-MAD-S 1.6, 6 runs (100 atoms): 989 to 1,178 s each on 4 vCPUs (AMD EPYC).", "r²SCAN+rVV10 relaxation in VASP, 6 runs (100 atoms): 787 to 1,334 s each on 16 vCPUs (AMD EPYC, Intel Xeon).", "r²SCAN response to a field in VASP, 4 runs (100 atoms): 2,172 to 6,740 s each on 16 vCPUs (AMD EPYC).", "r²SCAN+rVV10 force constants in VASP, 4 runs (100 atoms): 584 to 649 s each on 16 vCPUs (AMD EPYC, Intel Xeon).", "r²SCAN+rVV10 elastic constants in VASP, 6 runs (100 atoms): 798 to 1,994 s each on 16 vCPUs (AMD EPYC, Intel Xeon).", "HSE06 levels in VASP, 4 runs (100 atoms): 144 to 190 s each on 16 vCPUs (AMD EPYC, Intel Xeon).", "r²SCAN optical spectrum in VASP, 4 runs (100 atoms): 410 to 1,403 s each on 16 vCPUs (AMD EPYC, Intel Xeon)."]}